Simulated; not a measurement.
{"formula": "CaP4O11", "space_group": "Cmce", "property": "orbital make-up of the electronic states", "method": {"name": "r²SCAN, with Löwdin's projections of the states", "program": "our DFT code", "known_error": "In our tests on 61 crystals, our DFT code and VASP agreed within 0.05 eV on a centre and 1 point on a share nine times in ten, but another choice of orbitals often changes a share by 10 to 60% of itself, and typically moves a centre by 0.1 eV, or by 0.3 for an early metal's d and 0.7 for a metal's p."}, "notes": ["Our DFT code projects the states on free atoms' orbitals, made orthogonal by Löwdin's method, and our own script averages over energy, so counts and shares are approximate.", "A shell's centre is the mean energy of the middle 80% of its filled states, over all its element's atoms, and its marks are the means around their 10% and 90% points. Its count includes its share of the bonds, so a formally empty shell has one too.", "Energies are from the valence-band top, and states are counted down to −12 eV. A shell may have gaps between its marks, so its centre is a mean and needn't be a level. Weight in a distant band can pull a mark far out, and the centre too.", "The shares of the highest filled and the lowest empty state are means over any states that are degenerate with them. Those within 0.3 eV can differ, since a flatter band nearby can outweigh that state.", "The empty d shell of Ca is projected on for the shares, and not for the counts.", "The d shell of Ca is wide enough to take in part of the neighbours' states, so its weight in the filled states can be too high.", "The remaining notes are on the crystal's structure and ground state.", "The gap in r²SCAN is typically 20 to 30% too narrow, by our tests."], "caution": "Some of these results are doubtful; see the notes after them.", "values": {"filled_shells": {"P 3p": {"electrons_per_atom": 1.2, "centre_eV": -5.82, "lower_mark_eV": -10.3, "upper_mark_eV": -1.4}, "O 2p": {"electrons_per_atom": 5.0, "centre_eV": -2.88, "lower_mark_eV": -7.6, "upper_mark_eV": -0.4}}, "shares_within_0.3_eV_of_the_valence_band_top_percent": {"O 2p": 96, "P 3p": 1, "the rest": 2}, "shares_within_0.3_eV_of_the_conduction_band_bottom_percent": {"O 2p": 6, "P 3p": 1, "the rest": 93}, "shares_of_the_highest_filled_state_percent": {"O 2p": 96, "P 3p": 2, "the rest": 2}, "shares_of_the_lowest_empty_state_percent": {"O 2p": 4, "P 3p": 1, "the rest": 95}}, "structure": {"cell": {"a": 12.715, "b": 12.182, "c": 12.708}, "sites": [["Ca", "8f", 0, 0.2335, 0.0281], ["P", "8d", 0.1792, 0, 0], ["P", "8f", 0, 0.094, 0.2876], ["P", "16g", 0.1736, 0.0619, 0.6622], ["O", "8e", 0.25, 0.3905, 0.25], ["O", "8f", 0, 0.1339, 0.3969], ["O", "8f", 0, 0.1667, 0.1958], ["O", "16g", 0.0979, 0.0096, 0.2697], ["O", "16g", 0.1251, 0.1047, 0.9788], ["O", "16g", 0.1266, 0.1502, 0.601], ["O", "16g", 0.2386, 0.0238, 0.403]], "relaxed_in": "r²SCAN", "starting_structure": "a calculated one from the Materials Project"}, "ground_state": {"method": "r²SCAN", "program": "our DFT code", "energy_above_hull_meV_per_atom": 0, "magnetic_order": "none"}, "notes_on_the_results": {"notes": ["What a shell has below the lowest energy that is counted, as in the 2s bands of N, O and F, is left out, so its count can be short. That limit may run through a band here, so the marks and centres of P 3p may depend on it.", "The rest of the states lies in shells that aren't named, such as most elements' outer s, or in no orbital, as between the atoms. At the conduction-band bottom it is so large that the named shells are a poor description. Most metals' empty p shells aren't projected on, so their neighbours' counts and shares take in part of that weight."]}, "run_times": {"this_property": ["Our DFT code, r²SCAN single point with density of states, 2 runs (64 atoms, 3×3×3 k-mesh, 245-point k-mesh for the density of states): 85 s to 5.3 min each on 16 vCPUs.", "Of these, the runs added for the analysis of the shells (methods run: r²SCAN) used 23 vCPU-minutes.", "Of these, the runs added for the analysis of the band edges (methods run: r²SCAN) used 86 vCPU-minutes.", "A calculation may also rest on runs that weren't added for it."]}}